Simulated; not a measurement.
{"formula": "Hf4Mn3Cu", "space_group": "Pmmm", "property": "plasma frequency and Fermi velocity", "method": {"name": "r²SCAN", "program": "The DFT code and BoltzTraP2 26.3.1", "known_error": "In our tests on 28 metals, its plasma frequencies missed the measured ones by 13% in the median and were mostly too high, most of all in the magnets Fe and FeSn, at 1.7 and 2.6 times the measured."}, "notes": ["BoltzTraP2 interpolated the bands from 1690 irreducible k-points. The sums over the Fermi surface are at 300 K, without spin–orbit coupling. The plasma frequency is Drude's, unscreened. All electrons are taken to have one mean free path λ, which isn't calculated. Correlations that make electrons heavier are left out.", "These are the figures of the magnetic order that is given, and can change much with that order.", "The remaining notes are on the crystal's structure and ground state.", "r²SCAN can give a metal moments that are too large, or that the real one lacks, and can choose the wrong order.", "r²SCAN's large moments on Mn made several metals' volumes over 5% too large in our tests."], "structure": {"cell": {"a": 3.278, "b": 4.585, "c": 9.187}, "sites": [["Hf", "1a", 0, 0, 0], ["Hf", "1c", 0, 0, 0.5], ["Hf", "2r", 0, 0.5, 0.2531], ["Mn", "1f", 0.5, 0.5, 0], ["Mn", "2s", 0.5, 0, 0.2418], ["Cu", "1h", 0.5, 0.5, 0.5]], "relaxed_in": "r²SCAN", "starting_structure": "a calculated one from the Alexandria database"}, "values": {"plasma_frequency_eV": 4.17, "rms_fermi_velocity_1e5_m_per_s": 3.34, "resistivity_times_mean_free_path_1e-16_ohm_m2": 10.7, "lowest_plasma_frequency_eV": 3.29, "highest_plasma_frequency_eV": 5.26, "resistivity_times_mean_free_path_along_best_axis_1e-16_ohm_m2": 6.69, "resistivity_times_mean_free_path_along_worst_axis_1e-16_ohm_m2": 17.1, "spin_polarisation_of_current_percent": 26}, "ground_state": {"method": "r²SCAN", "program": "dft", "energy_above_hull_meV_per_atom": 134, "magnetic_order": "ferromagnetic"}, "notes_on_the_results": {"notes": ["The plasma frequency is 5.26 eV along a, 3.71 along b and 3.29 along c, with a root mean square of 4.17.", "The resistivity times λ is 6.69 × 10⁻¹⁶ Ω m² along a, 13.7 along b and 17.1 along c, with a harmonic mean of 10.7.", "The mean plasma frequency is 3.31 eV for the majority spin and 2.54 eV for the minority spin, which add in squares. In these sums the two spins have 0.28 and 0.75 states per eV and atom, with root-mean-square velocities of 5.04 and 2.39 × 10⁵ m/s. With one relaxation time, the current's spin polarisation is 26%, in favour of the majority spin.", "The remaining notes are on the crystal's structure and ground state.", "The search of magnetic orders also led to another form, with space group P2/m and 17.61 Å³ per atom, which is 4 meV per atom lower."]}, "run_times": {"this_property": ["r²SCAN single point with band energies, 9 runs (8 atoms, 616 k-points, spin-polarised): from 20 s (bands at 107 k-points) to 67 s (bands at 320 k-points) on 16 vCPUs, summing to 5.8 min.", "BoltzTraP2, band interpolation and Boltzmann transport, 4 runs (8 atoms, 18 bands): from 20 s (249 irreducible k-points) to 46 s (1,690 irreducible k-points) on 4 vCPUs (AMD EPYC), summing to 1.9 min.", "Together these used 1.7 vCPU-hours."]}}